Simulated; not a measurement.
{"material": "Al₀.₆₈₇₅Ga₀.₃₁₂₅N/Al₀.₅₆₂₅Ga₀.₄₃₇₅N on GaN(0001)", "family": "junctions of wurtzite nitrides and oxides", "design": {"substrate": "GaN", "face": "0001", "first": "Al0.6875Ga0.3125N", "second": "Al0.5625Ga0.4375N"}, "junction": "Al₀.₆₈₇₅Ga₀.₃₁₂₅N/Al₀.₅₆₂₅Ga₀.₄₃₇₅N on GaN(0001)", "substrate": "GaN", "face": "0001", "method": "VASP. Each layer is strained to the substrate's lattice and relaxed in r²SCAN+rVV10. Its band edges are HSE06's, plus the shift that spin–orbit coupling gives the valence edge in r²SCAN. A superlattice of the two, relaxed in r²SCAN, lines them up. An alloy's conduction edge is the centre of its lowest unfolded valley.", "check_against_measurements": {"summary": "Against ten measured wurtzite junctions, all with GaN or ZnO as one side, changes in the barrier for holes were worse than predicting none. That comes from ScAlN on GaN, which missed a second-hand value (Jin et al., 2020, as quoted by Lonergan et al., 2026) by 0.79 eV. Our DFT code gives the same barrier within 0.01, and the cause is unchecked. Scandium was left out of these rules after that was seen. The other nine missed by 0.07 on average, where their measured barriers average only 0.11 and none is over 0.25, so they miss the bar too. Of four barriers for electrons, two came out at about half the measured value, and one at over twice it. Larger barriers are unchecked, and the gaps weren't scored.", "properties": {"barrier for electrons": {"bar": "missed, with only four measured junctions against the six needed, which were 0.18 eV off on barriers that average 0.33", "least_change_taken_as_resolved": "0.35 eV"}, "barrier for holes": {"bar": "missed, with an error in a change of 0.25 eV, or 0.09 without one junction with scandium, where predicting no change has 0.17 and the bar is half of that", "least_change_taken_as_resolved": "0.35 eV"}}, "failed": {"barrier for holes, counting one junction with scandium, which was then left out of the family": "an error in a change of 0.25 eV, against a bar of 0.09 and 0.17 for predicting no change"}}, "limits": "The atoms are at rest and the interfaces abrupt. Each layer is taken as coherent and uniform, whether or not it could be grown so. This method's gaps are mostly too small, by up to about 0.3 eV in cubic III–V compounds, 0.5 in cubic II–VI ones and 0.9 in ZnO, so it can close a narrow gap that is really open. On this polar face the layers' polarisation gives them fields. The barriers are the steps at the interfaces, without those. An alloy's small cell can split its top valence bands without any strain, which lifts its valence edge. The small cell also mixes the valleys, so the conduction edge can lie 0.3 eV above the cell's lowest level, and is then uncertain by about 0.1. The line-up is the mean over two cuts of the alloy's cell, of which the first is shown.", "definition": "A barrier is the step in energy that a carrier meets in passing from the first layer into the second, as the mean of the superlattice's two interfaces. For electrons it is the second layer's conduction edge less the first's, and for holes the first layer's valence edge less the second's.", "barriers_eV": {"HSE06": {"electrons": -0.171, "holes": -0.061}, "HSE06 with spin–orbit coupling": {"electrons": -0.171, "holes": -0.059}}, "alignment_as_calculated": "of type I, with both carriers in the second layer, though its smaller barrier is near enough to zero for the method's error to change the type", "fields_along_0001_in_the_superlattices_layers_MV_per_cm": [0.4, -1.3], "first_layer": {"material": "Al0.6875Ga0.3125N", "cell": "one special quasirandom structure of 32 atoms", "unstrained_a_by_Vegards_law_A": 3.127, "mean_strain_in_plane_percent": 1.76, "strain_along_growth_axis_percent": -0.78, "mean_tensile_stress_in_plane_GPa": 8.1, "mean_bond_lengths_A": {"Al–N": 1.91, "Ga–N": 1.959}, "band_gap_eV": {"HSE06": 4.448, "HSE06 with spin–orbit coupling": 4.447}, "HSE06_valleys_above_conduction_edge_eV": {"Γ": [0.0], "U": [1.41, 1.42, 1.42], "K": [1.91], "M": [2.0, 2.0, 2.01]}, "r2SCAN_splitting_of_top_two_valence_bands_by_strain_and_the_cells_low_symmetry_eV": 0.173, "structure_before_relaxing": {"cell_A": [[6.364, 0.0, 0.0], [-3.182, 5.511, 0.0], [0.0, 0.0, 9.967]], "symbols": ["Al", "N", "Al", "N", "Al", "N", "Ga", "N", "Al", "N", "Al", "N", "Al", "N", "Ga", "N", "Al", "N", "Ga", "N", "Al", "N", "Ga", "N", "Ga", "N", "Al", "N", "Al", "N", "Al", "N"], "positions_A": [[0.0, 1.837, 1.246], [0.0, 1.837, 3.115], [1.591, 0.919, 3.738], [1.591, 0.919, 0.623], [0.0, 1.837, 6.229], [0.0, 1.837, 8.098], [1.591, 0.919, 8.721], [1.591, 0.919, 5.607], [-1.591, 4.593, 1.246], [-1.591, 4.593, 3.115], [0.0, 3.674, 3.738], [0.0, 3.674, 0.623], [-1.591, 4.593, 6.229], [-1.591, 4.593, 8.098], [0.0, 3.674, 8.721], [0.0, 3.674, 5.607], [3.182, 1.837, 1.246], [3.182, 1.837, 3.115], [4.773, 0.919, 3.738], [4.773, 0.919, 0.623], [3.182, 1.837, 6.229], [3.182, 1.837, 8.098], [4.773, 0.919, 8.721], [4.773, 0.919, 5.607], [1.591, 4.593, 1.246], [1.591, 4.593, 3.115], [3.182, 3.674, 3.738], [3.182, 3.674, 0.623], [1.591, 4.593, 6.229], [1.591, 4.593, 8.098], [3.182, 3.674, 8.721], [3.182, 3.674, 5.607]]}, "structure_after_relaxing": {"cell_A": [[6.364, 0.0, 0.0], [-3.182, 5.511, 0.0], [0.0, 0.0, 9.993]], "symbols": ["Al", "N", "Al", "N", "Al", "N", "Ga", "N", "Al", "N", "Al", "N", "Al", "N", "Ga", "N", "Al", "N", "Ga", "N", "Al", "N", "Ga", "N", "Ga", "N", "Al", "N", "Al", "N", "Al", "N"], "positions_A": [[0.004, 1.838, 1.248], [0.035, 1.859, 3.147], [1.593, 0.918, 3.724], [1.591, 0.915, 0.702], [0.007, 1.839, 6.196], [0.006, 1.837, 8.085], [1.591, 0.915, 8.723], [1.594, 0.917, 5.628], [-1.595, 4.59, 1.248], [-1.594, 4.591, 3.158], [-0.006, 3.674, 3.734], [-0.038, 3.655, 0.682], [-1.594, 4.593, 6.197], [-1.627, 4.575, 8.096], [-0.005, 3.675, 8.713], [-0.002, 3.676, 5.637], [3.179, 1.844, 1.236], [3.146, 1.863, 3.136], [4.77, 0.925, 3.737], [4.774, 0.959, 0.686], [3.175, 1.842, 6.21], [3.176, 1.878, 8.107], [4.773, 0.921, 8.711], [4.77, 0.919, 5.693], [1.598, 4.586, 1.238], [1.593, 4.552, 3.193], [3.187, 3.672, 3.738], [3.223, 3.655, 0.626], [1.593, 4.585, 6.208], [1.626, 4.57, 8.112], [3.186, 3.674, 8.714], [3.184, 3.672, 5.634]]}}, "second_layer": {"material": "Al0.5625Ga0.4375N", "cell": "one special quasirandom structure of 32 atoms", "unstrained_a_by_Vegards_law_A": 3.137, "mean_strain_in_plane_percent": 1.43, "strain_along_growth_axis_percent": -0.57, "mean_tensile_stress_in_plane_GPa": 6.7, "mean_bond_lengths_A": {"Al–N": 1.907, "Ga–N": 1.958}, "band_gap_eV": {"HSE06": 4.216, "HSE06 with spin–orbit coupling": 4.217}, "HSE06_valleys_above_conduction_edge_eV": {"Γ": [0.0], "U": [1.55, 1.55, 1.56], "K": [2.13], "M": [2.16, 2.17, 2.17]}, "r2SCAN_splitting_of_top_two_valence_bands_by_strain_and_the_cells_low_symmetry_eV": 0.149, "structure_before_relaxing": {"cell_A": [[6.364, 0.0, 0.0], [-3.182, 5.511, 0.0], [0.0, 0.0, 10.038]], "symbols": ["Al", "N", "Al", "N", "Ga", "N", "Al", "N", "Ga", "N", "Al", "N", "Al", "N", "Ga", "N", "Al", "N", "Ga", "N", "Al", "N", "Ga", "N", "Ga", "N", "Al", "N", "Al", "N", "Ga", "N"], "positions_A": [[0.0, 1.837, 1.255], [0.0, 1.837, 3.137], [1.591, 0.919, 3.764], [1.591, 0.919, 0.627], [0.0, 1.837, 6.274], [0.0, 1.837, 8.156], [1.591, 0.919, 8.783], [1.591, 0.919, 5.646], [-1.591, 4.593, 1.255], [-1.591, 4.593, 3.137], [0.0, 3.674, 3.764], [0.0, 3.674, 0.627], [-1.591, 4.593, 6.274], [-1.591, 4.593, 8.156], [0.0, 3.674, 8.783], [0.0, 3.674, 5.646], [3.182, 1.837, 1.255], [3.182, 1.837, 3.137], [4.773, 0.919, 3.764], [4.773, 0.919, 0.627], [3.182, 1.837, 6.274], [3.182, 1.837, 8.156], [4.773, 0.919, 8.783], [4.773, 0.919, 5.646], [1.591, 4.593, 1.255], [1.591, 4.593, 3.137], [3.182, 3.674, 3.764], [3.182, 3.674, 0.627], [1.591, 4.593, 6.274], [1.591, 4.593, 8.156], [3.182, 3.674, 8.783], [3.182, 3.674, 5.646]]}, "structure_after_relaxing": {"cell_A": [[6.364, 0.0, 0.0], [-3.182, 5.511, 0.0], [0.0, 0.0, 10.066]], "symbols": ["Al", "N", "Al", "N", "Ga", "N", "Al", "N", "Ga", "N", "Al", "N", "Al", "N", "Ga", "N", "Al", "N", "Ga", "N", "Al", "N", "Ga", "N", "Ga", "N", "Al", "N", "Al", "N", "Ga", "N"], "positions_A": [[0.008, 1.834, 1.248], [0.039, 1.856, 3.154], [1.594, 0.922, 3.758], [1.594, 0.955, 0.634], [0.009, 1.836, 6.264], [0.036, 1.815, 8.214], [1.596, 0.917, 8.791], [1.628, 0.901, 5.65], [-1.592, 4.598, 1.264], [-1.593, 4.593, 3.229], [-0.002, 3.669, 3.766], [-0.003, 3.639, 0.668], [-1.591, 4.597, 6.245], [-1.592, 4.638, 8.152], [-0.004, 3.68, 8.779], [-0.002, 3.709, 5.663], [3.175, 1.836, 1.251], [3.143, 1.86, 3.15], [4.77, 0.926, 3.756], [4.771, 0.957, 0.694], [3.175, 1.838, 6.261], [3.143, 1.815, 8.158], [4.765, 0.919, 8.789], [4.739, 0.904, 5.709], [1.593, 4.589, 1.264], [1.594, 4.55, 3.217], [3.184, 3.667, 3.775], [3.185, 3.636, 0.659], [1.592, 4.587, 6.244], [1.59, 4.594, 8.14], [3.184, 3.674, 8.77], [3.185, 3.669, 5.682]]}}, "superlattice_before_relaxing": {"cell_A": [[6.364, 0.0, 0.0], [-3.182, 5.511, 0.0], [0.0, 0.0, 30.089]], "symbols": ["Al", "N", "Al", "N", "Al", "N", "Ga", "N", "Al", "N", "Al", "N", "Al", "N", "Ga", "N", "Al", "N", "Ga", "N", "Al", "N", "Ga", "N", "Ga", "N", "Al", "N", "Al", "N", "Al", "N", "Al", "N", "Al", "N", "Al", "N", "Al", "N", "Al", "N", "Ga", "N", "Ga", "N", "Al", "N", "Al", "N", "Al", "N", "Ga", "N", "Al", "N", "Ga", "N", "Al", "N", "Al", "N", "Ga", "N", "Al", "N", "Ga", "N", "Al", "N", "Ga", "N", "Ga", "N", "Al", "N", "Al", "N", "Ga", "N", "Al", "N", "Al", "N", "Ga", "N", "Al", "N", "Al", "N", "Ga", "N", "Ga", "N", "Al", "N"], "positions_A": [[0.004, 1.838, 1.248], [0.035, 1.859, 3.147], [1.593, 0.918, 3.724], [1.591, 0.915, 0.702], [0.007, 1.839, 6.196], [0.006, 1.837, 8.085], [1.591, 0.915, 8.723], [1.594, 0.917, 5.628], [-1.595, 4.59, 1.248], [-1.594, 4.591, 3.158], [-0.006, 3.674, 3.734], [-0.038, 3.655, 0.682], [-1.594, 4.593, 6.197], [-1.627, 4.575, 8.096], [-0.005, 3.675, 8.713], [-0.002, 3.676, 5.637], [3.179, 1.844, 1.236], [3.146, 1.863, 3.136], [4.77, 0.925, 3.737], [4.774, 0.959, 0.686], [3.175, 1.842, 6.21], [3.176, 1.878, 8.107], [4.773, 0.921, 8.711], [4.77, 0.919, 5.693], [1.598, 4.586, 1.238], [1.593, 4.552, 3.193], [3.187, 3.672, 3.738], [3.223, 3.655, 0.626], [1.593, 4.585, 6.208], [1.626, 4.57, 8.112], [3.186, 3.674, 8.714], [3.184, 3.672, 5.634], [0.004, 1.838, 11.241], [0.035, 1.859, 13.14], [1.593, 0.918, 13.717], [1.591, 0.915, 10.695], [-1.595, 4.59, 11.241], [-1.594, 4.591, 13.151], [-0.006, 3.674, 13.727], [-0.038, 3.655, 10.675], [3.179, 1.844, 11.229], [3.146, 1.863, 13.129], [4.77, 0.925, 13.73], [4.774, 0.959, 10.679], [1.598, 4.586, 11.231], [1.593, 4.552, 13.186], [3.187, 3.672, 13.731], [3.223, 3.655, 10.619], [0.008, 1.834, 16.237], [0.039, 1.856, 18.144], [1.594, 0.922, 18.747], [1.594, 0.955, 15.624], [0.009, 1.836, 21.254], [0.036, 1.815, 23.204], [1.596, 0.917, 23.781], [1.628, 0.901, 20.64], [-1.592, 4.598, 16.254], [-1.593, 4.593, 18.218], [-0.002, 3.669, 18.755], [-0.003, 3.639, 15.657], [-1.591, 4.597, 21.234], [-1.592, 4.638, 23.141], [-0.004, 3.68, 23.769], [-0.002, 3.709, 20.652], [3.175, 1.836, 16.24], [3.143, 1.86, 18.14], [4.77, 0.926, 18.746], [4.771, 0.957, 15.684], [3.175, 1.838, 21.25], [3.143, 1.815, 23.148], [4.765, 0.919, 23.779], [4.739, 0.904, 20.699], [1.593, 4.589, 16.253], [1.594, 4.55, 18.207], [3.184, 3.667, 18.765], [3.185, 3.636, 15.648], [1.592, 4.587, 21.234], [1.59, 4.594, 23.129], [3.184, 3.674, 23.759], [3.185, 3.669, 20.671], [0.008, 1.834, 26.304], [0.039, 1.856, 28.21], [1.594, 0.922, 28.814], [1.594, 0.955, 25.691], [-1.592, 4.598, 26.32], [-1.593, 4.593, 28.285], [-0.002, 3.669, 28.822], [-0.003, 3.639, 25.724], [3.175, 1.836, 26.307], [3.143, 1.86, 28.207], [4.77, 0.926, 28.812], [4.771, 0.957, 25.75], [1.593, 4.589, 26.32], [1.594, 4.55, 28.273], [3.184, 3.667, 28.831], [3.185, 3.636, 25.715]]}, "superlattice_after_relaxing": {"cell_A": [[6.364, 0.0, 0.0], [-3.182, 5.511, 0.0], [0.0, 0.0, 30.089]], "symbols": ["Al", "N", "Al", "N", "Al", "N", "Ga", "N", "Al", "N", "Al", "N", "Al", "N", "Ga", "N", "Al", "N", "Ga", "N", "Al", "N", "Ga", "N", "Ga", "N", "Al", "N", "Al", "N", "Al", "N", "Al", "N", "Al", "N", "Al", "N", "Al", "N", "Al", "N", "Ga", "N", "Ga", "N", "Al", "N", "Al", "N", "Al", "N", "Ga", "N", "Al", "N", "Ga", "N", "Al", "N", "Al", "N", "Ga", "N", "Al", "N", "Ga", "N", "Al", "N", "Ga", "N", "Ga", "N", "Al", "N", "Al", "N", "Ga", "N", "Al", "N", "Al", "N", "Ga", "N", "Al", "N", "Al", "N", "Ga", "N", "Ga", "N", "Al", "N"], "positions_A": [[0.009, 1.84, 1.238], [0.039, 1.859, 3.136], [1.592, 0.916, 3.72], [1.591, 0.919, 0.652], [0.007, 1.839, 6.195], [0.006, 1.837, 8.083], [1.592, 0.915, 8.724], [1.593, 0.916, 5.622], [-1.591, 4.592, 1.227], [-1.591, 4.593, 3.141], [-0.007, 3.673, 3.729], [-0.039, 3.648, 0.636], [-1.594, 4.592, 6.194], [-1.627, 4.575, 8.093], [-0.005, 3.675, 8.714], [-0.003, 3.675, 5.63], [3.173, 1.84, 1.236], [3.143, 1.859, 3.132], [4.771, 0.924, 3.728], [4.773, 0.962, 0.695], [3.175, 1.842, 6.204], [3.176, 1.878, 8.101], [4.772, 0.921, 8.708], [4.771, 0.919, 5.686], [1.59, 4.582, 1.229], [1.59, 4.55, 3.183], [3.188, 3.672, 3.725], [3.221, 3.648, 0.638], [1.594, 4.584, 6.202], [1.626, 4.569, 8.106], [3.186, 3.674, 8.711], [3.185, 3.672, 5.623], [0.003, 1.837, 11.242], [0.035, 1.856, 13.137], [1.591, 0.921, 13.724], [1.591, 0.916, 10.694], [-1.596, 4.592, 11.243], [-1.594, 4.594, 13.154], [-0.008, 3.669, 13.727], [-0.037, 3.655, 10.676], [3.18, 1.843, 11.231], [3.147, 1.86, 13.13], [4.772, 0.93, 13.746], [4.774, 0.959, 10.676], [1.597, 4.589, 11.239], [1.593, 4.555, 13.196], [3.189, 3.669, 13.731], [3.221, 3.655, 10.619], [0.01, 1.84, 16.245], [0.04, 1.86, 18.15], [1.594, 0.922, 18.745], [1.592, 0.957, 15.634], [0.009, 1.836, 21.256], [0.036, 1.816, 23.21], [1.597, 0.918, 23.783], [1.628, 0.901, 20.642], [-1.592, 4.592, 16.246], [-1.593, 4.591, 18.216], [-0.002, 3.671, 18.759], [-0.006, 3.632, 15.623], [-1.591, 4.598, 21.239], [-1.592, 4.639, 23.149], [-0.003, 3.681, 23.777], [-0.002, 3.711, 20.658], [3.173, 1.84, 16.244], [3.142, 1.863, 18.144], [4.77, 0.926, 18.743], [4.773, 0.96, 15.709], [3.175, 1.838, 21.251], [3.144, 1.816, 23.152], [4.766, 0.92, 23.785], [4.739, 0.904, 20.701], [1.592, 4.579, 16.243], [1.593, 4.548, 18.203], [3.184, 3.668, 18.767], [3.188, 3.631, 15.622], [1.592, 4.589, 21.24], [1.591, 4.595, 23.138], [3.184, 3.673, 23.767], [3.185, 3.671, 20.676], [0.01, 1.834, 26.309], [0.042, 1.855, 28.216], [1.591, 0.923, 28.832], [1.595, 0.957, 25.694], [-1.591, 4.603, 26.326], [-1.591, 4.598, 28.294], [-0.005, 3.666, 28.829], [-0.002, 3.639, 25.735], [3.173, 1.834, 26.316], [3.141, 1.856, 28.22], [4.774, 0.93, 28.826], [4.771, 0.959, 25.761], [1.592, 4.591, 26.332], [1.591, 4.553, 28.292], [3.187, 3.667, 28.832], [3.185, 3.636, 25.729]]}, "run_times": ["r²SCAN+rVV10 relaxation of a strained layer in VASP, 2 runs (32 atoms): 817 to 1,131 s each on 16 vCPUs (AMD EPYC).", "r²SCAN and HSE06 levels of a strained layer in VASP, 2 runs (32 atoms): 1,006 to 1,163 s each on 16 vCPUs (Intel Xeon).", "r²SCAN levels of a strained layer, without and with spin–orbit coupling, in VASP, 2 runs (32 atoms): 559 to 733 s each on 16 vCPUs (AMD EPYC, Intel Xeon).", "r²SCAN relaxation of the superlattice in VASP, 2 runs (96 atoms): 564 to 659 s each on 60 vCPUs (Intel Xeon)."]}